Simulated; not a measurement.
{"material": "amorphous Ge₃₅Sb₁₆Se₄₉", "family": "selector and phase-change alloys", "design": {"base": "Se", "second": "Sb", "second_percent": 16, "third": "Ge", "third_percent": 35, "fourth": null, "fourth_percent": 0}, "nominal_atomic_percent": {"Ge": 35.0, "Sb": 16.0, "Se": 49.0}, "method": "One cell of this glass, which learned potentials quenched from the melt and DFT then relaxed. One cell's values scatter about the glass's. The melts were cooled under a load, which was chosen to bring six trial glasses near their measured densities. So fast a quench leaves more disorder than a real glass has, and the composition may really crystallise or unmix. VASP then calculated the cells in r²SCAN+rVV10 at one k-point, without spin. A cell counts as relaxed if no force is over 0.15 eV/Å. A learned potential proposes how the ions follow a strain or a field, and directions in which it slides are pinned. That can leave one cell's modulus a fifth too high. The moduli are Voigt's averages, an upper bound. Neighbours are counted within 0.4 Å of the sum of their covalent radii but not across four-membered rings, and their means are over the atoms. The mean bond length averages each kind of bond's median. The formation energy is from the elements' crystals and molecules, whose runs had their own cutoff and k-meshes, with no correction. The electrons' responses are plain r²SCAN's. The spectrum is of independent electrons on a finer mesh, with the empty bands raised by HSE06's shift. Tauc's line is fitted where α is 100,000 to 400,000 per cm. The index is at 1550 nm, from that spectrum alone. The index leaves out the defects' absorption, below the Tauc gap or under 0.25 eV in r²SCAN. A nearly gapless cell's index can be a fifth from the others'.", "check_against_measurements": {"summary": "Against measurements on chalcogenide films and glasses, this method's mean error, and its root-mean-square error in a change, were: density 3% low and 4% (32 cases, and 1 with no value); Young's modulus 14% low and 20% (32 cases); index 7% high and 11% (18 cases); dielectric constant κ 4% high and 24% (8 cases, and 2 with no value); Tauc gap 22% low and 29% (27 cases). Over amorphous materials of all sorts, they were 1% high and 2% for 50 bond lengths, and 1% high and 13% for 53 coordination numbers. Between like materials the Tauc gap did no better than predicting no change. There were too few cases to judge dielectric constant κ. No formation energy or thermal conductivity was compared.", "properties": {"density": {"bar": "met", "least_change_taken_as_resolved": "10%"}, "Young's modulus": {"bar": "missed, with an error in a change of 20%, against a bar of 13% and 44% for predicting no change", "least_change_taken_as_resolved": "22%"}, "refractive index": {"bar": "missed, with an error in a change of 11%, against a bar of 3.5% and 22% for predicting no change", "least_change_taken_as_resolved": "13%"}, "mean bond length": {"bar": "missed, with an error in a change of 2.7% among films, against a bar of 2% and 22% for predicting no change", "least_change_taken_as_resolved": "4%"}, "mean coordination number": {"bar": "missed, with an error in a change of 13% (15% among films), against a bar of 10% and 69% for predicting no change", "least_change_taken_as_resolved": "17%"}}, "failed": {"Tauc gap, between like materials": "an error in a change of 29%, against a bar of 9% and 24% for predicting no change"}}, "atoms_in_the_cell": {"Ge": 35, "Sb": 16, "Se": 49}, "density_g_per_cm3": 4.894, "youngs_modulus_gpa": 26.356, "mean_coordination": 2.88, "mean_bond_length_angstrom": 2.543, "formation_energy_ev_per_atom": -0.114, "static_dielectric_constant": 19.489, "refractive_index": 3.673, "tauc_gap_ev": 0.87, "bulk_modulus_gpa": 19.547, "shear_modulus_gpa": 10.333, "electronic_dielectric_constant": 11.172, "hse06_gap_between_levels_at_gamma_ev": 0.936, "failures": [], "structure_from_the_learned_potential": {"cubic_cell_side_angstrom": 14.074, "positions_angstrom": {"Ge": [[7.388, 12.965, 13.352], [0.592, 11.363, 7.585], [9.414, 3.736, 9.713], [11.869, 0.891, 8.581], [4.342, 7.0, 4.539], [7.568, 9.803, 1.014], [8.94, 2.067, 3.704], [6.415, 4.755, 1.993], [8.202, 3.382, 0.219], [9.952, 7.976, 11.42], [13.018, 5.332, 2.785], [5.38, 1.89, 3.601], [7.708, 1.945, 10.13], [5.048, 7.136, 8.181], [8.607, 0.399, 11.869], [1.13, 8.013, 5.942], [1.587, 5.25, 11.384], [6.241, 5.181, 9.216], [3.646, 7.439, 10.291], [0.499, 8.35, 12.622], [7.051, 7.115, 2.296], [9.864, 5.241, 4.31], [10.001, 13.109, 8.154], [2.081, 12.883, 6.093], [10.202, 10.801, 12.225], [1.684, 0.696, 2.533], [13.906, 4.972, 13.148], [12.461, 2.351, 4.903], [1.153, 13.991, 0.08], [0.227, 2.146, 11.189], [4.612, 1.318, 0.299], [11.475, 9.681, 6.569], [5.047, 13.847, 10.701], [4.749, 10.896, 9.475], [1.612, 6.937, 2.479]], "Sb": [[8.69, 13.341, 1.569], [9.535, 10.734, 5.008], [5.137, 2.714, 9.637], [2.643, 8.166, 0.168], [11.049, 7.112, 7.073], [12.644, 12.867, 3.929], [6.256, 13.809, 7.01], [2.072, 11.697, 12.858], [11.972, 8.049, 9.626], [4.783, 9.84, 6.974], [12.883, 11.626, 1.214], [7.057, 5.868, 11.701], [8.254, 7.837, 7.518], [2.195, 2.799, 4.294], [1.98, 1.42, 6.821], [14.016, 4.456, 5.107]], "Se": [[4.901, 2.017, 7.062], [6.497, 7.966, 4.516], [1.317, 3.661, 9.673], [7.53, 4.143, 4.149], [13.281, 7.661, 2.827], [2.232, 9.428, 7.775], [9.644, 5.305, 11.562], [0.643, 4.479, 1.243], [12.549, 3.206, 12.412], [12.643, 6.979, 13.073], [1.15, 7.389, 10.326], [4.055, 0.028, 2.422], [3.651, 5.932, 6.566], [13.863, 10.527, 12.03], [9.799, 1.592, 13.517], [9.134, 8.198, 1.788], [2.263, 10.544, 1.076], [10.873, 4.571, 2.116], [11.605, 10.512, 8.808], [4.304, 12.206, 5.545], [3.845, 5.682, 12.008], [11.616, 3.304, 8.897], [7.97, 10.554, 7.052], [10.261, 3.011, 5.634], [4.323, 9.441, 11.391], [12.401, 1.168, 2.843], [10.049, 13.209, 5.456], [4.995, 13.095, 13.236], [7.079, 0.333, 4.563], [2.733, 8.78, 4.15], [1.27, 12.674, 3.705], [7.044, 11.519, 2.547], [5.704, 8.385, 0.782], [8.254, 4.866, 7.922], [10.395, 11.252, 0.643], [13.287, 0.772, 6.535], [13.663, 10.152, 5.551], [13.675, 0.199, 10.063], [8.468, 1.042, 7.943], [6.513, 3.344, 12.492], [7.982, 8.405, 10.031], [12.874, 13.874, 13.96], [6.849, 1.513, 1.435], [2.008, 1.652, 12.684], [10.322, 13.036, 11.092], [4.117, 5.427, 2.798], [3.137, 12.654, 9.613], [7.676, 10.63, 12.751], [6.72, 12.132, 9.984]]}}, "structure_relaxed_by_dft": {"cubic_cell_side_angstrom": 14.156, "positions_angstrom": {"Ge": [[7.398, 13.14, 13.407], [0.552, 11.422, 7.595], [9.475, 3.776, 9.724], [11.87, 0.856, 8.569], [4.38, 6.954, 4.58], [7.459, 10.03, 1.042], [8.931, 2.121, 3.672], [6.511, 4.909, 1.957], [8.328, 3.381, 0.343], [10.196, 8.045, 11.405], [13.128, 5.336, 2.797], [5.443, 1.999, 3.65], [7.787, 2.036, 10.312], [5.109, 7.181, 8.191], [8.739, 0.443, 11.972], [1.069, 8.102, 5.919], [1.65, 5.231, 11.48], [6.301, 5.209, 9.273], [3.758, 7.452, 10.366], [0.298, 8.243, 12.835], [7.049, 7.287, 2.301], [9.961, 5.255, 4.383], [9.983, 13.148, 8.247], [1.985, 12.977, 6.109], [10.265, 10.886, 12.432], [1.655, 1.017, 2.499], [14.03, 4.801, 13.208], [12.493, 2.341, 4.856], [1.555, 13.756, 14.026], [0.375, 2.04, 11.055], [4.509, 1.278, 0.404], [11.53, 9.756, 6.493], [4.633, 14.023, 10.879], [4.725, 10.974, 9.498], [1.569, 6.982, 2.629]], "Sb": [[8.777, 13.516, 1.528], [9.576, 10.925, 4.978], [5.188, 2.756, 9.845], [2.451, 8.206, 0.293], [11.163, 7.181, 7.117], [12.804, 12.944, 3.774], [6.457, 13.845, 7.143], [1.923, 11.279, 12.633], [12.201, 8.279, 9.568], [4.678, 9.984, 6.961], [13.119, 11.565, 1.164], [7.232, 5.956, 11.724], [8.343, 7.892, 7.547], [2.22, 2.794, 4.634], [1.815, 1.359, 7.067], [14.094, 4.431, 5.156]], "Se": [[4.876, 1.816, 7.384], [6.502, 8.006, 4.572], [1.311, 3.763, 9.634], [7.596, 4.263, 4.137], [13.302, 7.692, 2.904], [2.2, 9.475, 7.844], [9.81, 5.364, 11.537], [0.698, 4.48, 1.256], [12.814, 2.92, 12.467], [12.603, 6.714, 13.116], [1.228, 7.45, 10.574], [4.068, 0.133, 2.595], [3.73, 5.871, 6.616], [13.579, 10.365, 12.198], [9.909, 1.597, 13.699], [9.095, 8.456, 1.761], [2.139, 10.658, 1.038], [10.957, 4.617, 2.15], [11.585, 10.693, 8.712], [4.257, 12.336, 5.697], [3.922, 5.686, 12.092], [11.677, 3.266, 8.968], [7.966, 10.584, 6.991], [10.269, 2.967, 5.642], [4.726, 9.396, 11.359], [12.497, 1.178, 2.758], [10.158, 13.325, 5.655], [4.996, 13.182, 13.39], [7.146, 0.457, 4.608], [2.798, 8.796, 4.2], [1.3, 12.969, 3.695], [6.993, 11.79, 2.536], [5.62, 8.564, 0.835], [8.295, 4.91, 7.935], [10.504, 11.422, 0.752], [13.295, 0.722, 6.5], [13.75, 10.247, 5.492], [13.744, 0.125, 9.96], [8.492, 1.105, 8.094], [6.755, 3.44, 12.586], [8.192, 8.522, 10.056], [13.275, 13.752, 13.949], [6.828, 1.591, 1.407], [2.2, 1.417, 12.393], [10.449, 13.122, 11.269], [4.204, 5.42, 2.762], [2.912, 12.523, 9.815], [7.717, 10.793, 12.85], [6.513, 12.521, 9.935]]}}, "run_times": ["melt and quench on a learned NEP in LAMMPS, and an anneal on PET-MAD-S 1.6, 6 runs (100 atoms): 1,960 to 2,029 s each on 4 vCPUs (AMD EPYC).", "r²SCAN+rVV10 relaxation in VASP, 6 runs (100 atoms): 425 to 1,549 s each on 16 vCPUs (AMD EPYC, Intel Xeon).", "r²SCAN response to a field in VASP, 4 runs (100 atoms): 2,397 to 3,799 s each on 16 vCPUs (AMD EPYC).", "r²SCAN+rVV10 force constants in VASP, 4 runs (100 atoms): 530 to 875 s each on 16 vCPUs (AMD EPYC).", "r²SCAN+rVV10 elastic constants in VASP, 6 runs (100 atoms): 882 to 1,385 s each on 16 vCPUs (AMD EPYC, Intel Xeon).", "HSE06 levels in VASP, 4 runs (100 atoms): 187 to 268 s each on 16 vCPUs (AMD EPYC).", "r²SCAN optical spectrum in VASP, 4 runs (100 atoms): 380 to 722 s each on 16 vCPUs (AMD EPYC)."]}